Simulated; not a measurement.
{"formula": "K4Ce3MnSe8", "space_group": "R-3m", "property": "magnetic ground state among collinear orders", "method": {"name": "r²SCAN+rVV10", "program": "dft", "known_error": "On compounds of Ce, Yb and the actinides in our tests, it told rightly whether a magnet has a net moment or is an antiferromagnet in 29 of 41, and gave moments to 30 of 43 that have no magnetic order. Its competing phases and elements may have used any of our builds. Put on one zero, their energies agreed within 0.13 meV per atom in nine of ten, but about one magnetic run in fifty ended in another state."}, "notes": ["The moments are spins alone, and a site's is that within a sphere whose radius is about 0.4 of its atom's shortest bond.", "The polarisation is averaged over about 0.1 eV.", "r²SCAN leaves the 4f electron of trivalent Ce at the Fermi level, which can make an insulator a metal. A partly filled 4f shell has several states in r²SCAN, and a calculation can end in one that is up to 0.1 eV per atom above the lowest.", "Without a U, r²SCAN+rVV10 can turn an insulating sulfide or selenide with moments into a metal, as r²SCAN did GaV₄S₈ in our tests, though most such metals had no gap in HSE06 either.", "r²SCAN+rVV10 can give a metal moments that are too large, or that the real one lacks, and can choose the wrong order.", "The moment on Ce is the spin alone, without the orbital moment, which opposes the spin and is usually larger."], "caution": "Some of these results are doubtful; see the notes after them.", "structure": {"cell": {"a": 8.484, "c": 22.617}, "sites": [["K", "3a", 0, 0, 0], ["K", "9e", 0.5, 0, 0], ["Ce", "9d", 0.5, 0, 0.5], ["Mn", "3b", 0, 0, 0.5], ["Se", "6c", 0, 0, 0.2383], ["Se", "18h", 0.1621, 0.8379, 0.5685]], "relaxed_in": "r²SCAN+rVV10", "starting_structure": "a calculated one from the Alexandria database"}, "values": {"magnetic_order": "ferromagnetic", "kind_of_order_is_decided_in_this_method": false, "net_moment_μB_per_formula_unit": 7.0, "magnetisation_T": 0.17, "site_moments_μB": {"Ce": 0.74, "Mn": 4.54}, "spin_polarisation_at_fermi_level_percent": 100, "whole_band_gap_of_the_insulating_spin_eV": 2.33, "list_of_orders": [{"order": "spins opposed in none of the Ce–Ce pairs at 4.24 Å, all at 7.93 Å and none of the Ce–Mn pairs at 4.24 Å", "energy_meV_per_magnetic_atom": 0.0}, {"order": "parallel spins", "energy_meV_per_magnetic_atom": 0}, {"order": "spins opposed in 2/3 of the Ce–Ce pairs at 4.24 Å, 2/3 at 7.93 Å and 1/3 of the Ce–Mn pairs at 4.24 Å", "energy_meV_per_magnetic_atom": 2.8}, {"order": "Ce opposed to Mn (spins opposed in none of the Ce–Ce pairs at 4.24 Å, none at 7.93 Å and all of the Ce–Mn pairs at 4.24 Å)", "energy_meV_per_magnetic_atom": 4.1}]}, "ground_state": {"method": "r²SCAN+rVV10", "program": "dft", "energy_above_hull_meV_per_atom": 26}, "notes_on_the_results": {"notes": ["By their coarse meshes of k-points, the list's energies can be several meV off.", "The magnetic order is undecided, since the lowest states are too close to rank with confidence. One of them has opposed spins and no net moment, and the values are for another.", "This is the lowest state found from ten collinear starts. The list's distances and energies, per Ce or Mn atom, are from rougher runs with fewer k-points, on the structure relaxed from parallel spins. With the full k-points, and relaxed only where that promised a gain, the best other state lies within 0.1 meV per Ce or Mn atom of it. The list leaves out further states, from +4.0 up.", "The ground state's Fermi level lies less than 0.1 eV above a gap of about 0.3 eV, with 2 electrons between them for every 16 atoms, and less than 0.1 eV below a gap of about 0.7 eV, with 1 hole between them for every 16 atoms. It is a half-metal, with its gap in the minority spin."]}}